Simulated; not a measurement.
{"formula": "Y2PdAuGa4", "space_group": "Amm2", "property": "Bader charges", "method": {"name": "r²SCAN, with Bader's analysis of the density", "program": "our DFT code", "known_error": "In our tests on over 100 crystals, our DFT code's and VASP's mean charges of an element differed by 0.01 e in the median, and by about 0.3 e at most, in perchlorates, where our DFT code's match a calculation with all the electrons."}, "notes": ["A Bader charge is not an oxidation state: in a salt it's usually smaller, and in an alloy it also counts how the atoms share the space.", "Our own script averages the atoms' charges, and gives any maximum of the density on a bond between two like atoms of a non-metal or metalloid to those atoms.", "Electrons between the atoms, as in an electride, count as an atom's unless the density has a maximum there.", "The values leave out spin–orbit coupling."], "values": {"mean_charges_e": {"Y": 1.68, "Pd": -1.16, "Au": -1.42, "Ga": -0.19}, "mean_basin_volumes_Å3": {"Y": 15.5, "Pd": 21.9, "Au": 24.8, "Ga": 17.9}}, "structure": {"cell": {"a": 6.585, "b": 4.447, "c": 10.182}, "sites": [["Y", "2a", 0, 0, 0], ["Y", "2b", 0.5, 0, 0.1786], ["Pd", "2a", 0, 0, 0.2901], ["Au", "2b", 0.5, 0, 0.8863], ["Ga", "4c", 0.1932, 0, 0.7117], ["Ga", "4c", 0.2983, 0, 0.4637]], "relaxed_in": "r²SCAN", "starting_structure": "a calculated one from the Open Quantum Materials Database"}, "ground_state": {"method": "r²SCAN", "program": "our DFT code", "energy_above_hull_meV_per_atom": 7, "magnetic_order": "none"}, "run_times": {"this_property": ["Our DFT code, r²SCAN single point with Bader charges (8 atoms, 600 k-points): 48 s on 4 vCPUs (AMD EPYC)."]}}